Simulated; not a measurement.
{"material": "CuPd(110) on W₂B(101) (CuAl₂ structure)", "family": "metal films on borides", "design": {"metal": "CuPd(110)", "substrate": "W2B(101)"}, "interface": "CuPd(110) on W₂B(101) (CuAl₂ structure)", "metal_structure": "caesium chloride", "model": "A clean film on a clean face, at 0 K. It is strained to a common cell with at least six of its atoms to a layer, and never to a smaller one or a multiple of that, even where the two lattices match, so it usually meets the face at many different sites. The work of adhesion is the work to part them, or twice the metal's surface energy if that is less. The contact angle follows from it by the Young–Dupré equation.", "method": "r²SCAN+rVV10 with PAW at 450 eV, in the DFT code. The learned potential PET-MAD searched for the face's reconstruction and the film's placing, and DFT relaxed the lowest that it found, with the ceramic's lower half held and the film's outer layers rigid. There is no dipole correction. Each material's crystal and surface energy, and an insulator's band edges, were calculated once beforehand, and aren't among this design's timed runs.", "check_against_measurements": {"summary": "The work of adhesion was compared with published wetting, mostly read at second hand (Samsonov 1973, Passerone 2006 and 2007, and others). Nearly all is of liquid drops, whose works were divided by 0.78, the median ratio of the liquids' measured tensions to the calculated surface energies. On 18 pairs, changes were 1.21 J/m² off, against 1.36 for predicting none. All 18 were calculated to wet fully, though 13 were measured at over 90°, perhaps on oxidised faces. Each value is then twice the metal's surface energy, whatever the substrate. With one disputed pair, Cu on TiB₂, the method is no better than predicting no change. The height is unchecked. Those pairs are all on TiB₂, ZrB₂ and HfB₂, so the other borides are unchecked, as are films of Sb, Bi and compounds.", "properties": {"work of adhesion": {"bar": "missed, with an error in a change of 1.21 J/m² where at most 0.45 was allowed, and 55% of signs right where 80% were needed", "least_change_taken_as_resolved": "1.3 J/m²"}}}, "warnings": ["The film is perfectly ordered, and none of its elements is let gather at a face. Its contact angle is only formal."], "work_of_adhesion_J_per_m2": 3.9, "work_to_part_J_per_m2": 4.36, "work_to_part_before_sides_relax_J_per_m2": 4.86, "work_to_part_by_PET_MAD_J_per_m2": 3.61, "given_back_as_sides_relax_J_per_m2": {"film": 0.33, "ceramic": 0.17}, "contact_angle_degrees": 0, "metal_surface_energy_J_per_m2": 1.95, "ceramic_surface_energy_mean_of_both_faces_J_per_m2": 3.9, "first_layer_above_highest_ceramic_atom_angstrom": 1.89, "first_layer_to_nearest_ceramic_atom": {"Cu–W": {"least_angstrom": 2.44, "mean_angstrom": 2.55, "film_atoms": 8, "film_atoms_near_the_least": 8, "near_means_within_angstrom": 0.35}, "Cu–B": {"least_angstrom": 2.89, "mean_angstrom": 3.26, "film_atoms": 8, "film_atoms_near_the_least": 4, "near_means_within_angstrom": 0.35}, "Pd–W": {"least_angstrom": 2.56, "mean_angstrom": 2.66, "film_atoms": 8, "film_atoms_near_the_least": 8, "near_means_within_angstrom": 0.35}, "Pd–B": {"least_angstrom": 2.16, "mean_angstrom": 2.57, "film_atoms": 8, "film_atoms_near_the_least": 5, "near_means_within_angstrom": 0.35}}, "in_the_top_angstrom_of_a_cell_of_the_bare_face": "2 W and 1 B", "area_angstrom2": 101.4, "film_principal_strains": [0.0548, -0.0344], "angle_as_laid_between_film_shortest_in_plane_bond_and_face_shortest_repeat_degrees": 18.2, "k_mesh": [4, 2, 1], "crystals": ["W₂B is indexed in I4/mcm, with a = 5.551 Å, c = 4.748 Å, as DFT relaxed it. It started from the Crystallography Open Database's entry 1511333, which PET-MAD relaxed first.", "CuPd is indexed in Pm-3m, with a = 2.966 Å, as DFT relaxed it. It started from the Crystallography Open Database's entry 9008813, which PET-MAD relaxed first."], "structure_relaxed_by_PET_MAD": {"cell_angstrom": [[-5.816, 4.42, 0.0], [-11.304, -8.839, 0.0], [0.0, 0.0, 28.706]], "elements": ["W", "W", "W", "W", "W", "B", "B", "B", "B", "B", "W", "W", "W", "W", "W", "W", "W", "W", "W", "W", "B", "B", "B", "B", "B", "W", "W", "W", "W", "W", "W", "W", "W", "W", "W", "B", "B", "B", "B", "B", "W", "W", "W", "W", "W", "W", "W", "W", "W", "W", "B", "B", "B", "B", "B", "W", "W", "W", "W", "W", "W", "W", "W", "W", "W", "B", "B", "B", "B", "B", "W", "W", "W", "W", "W", "W", "W", "W", "W", "W", "B", "B", "B", "B", "B", "W", "W", "W", "W", "W", "Pd", "Pd", "Pd", "Pd", "Pd", "Pd", "Pd", "Pd", "Cu", "Cu", "Cu", "Cu", "Cu", "Cu", "Cu", "Cu", "Pd", "Pd", "Pd", "Pd", "Pd", "Pd", "Pd", "Pd", "Cu", "Cu", "Cu", "Cu", "Cu", "Cu", "Cu", "Cu", "Pd", "Pd", "Pd", "Pd", "Pd", "Pd", "Pd", "Pd", "Cu", "Cu", "Cu", "Cu", "Cu", "Cu", "Cu", "Cu", "Pd", "Pd", "Pd", "Pd", "Pd", "Pd", "Pd", "Pd", "Cu", "Cu", "Cu", "Cu", "Cu", "Cu", "Cu", "Cu"], "positions_angstrom": [[-10.026, -0.586, 5.5], [-5.439, -0.586, 5.5], [-0.852, -0.586, 5.5], [-13.385, -5.006, 5.5], [-8.797, -5.006, 5.5], [-12.243, -1.138, 5.567], [-7.656, -1.138, 5.567], [-3.068, -1.138, 5.567], [-15.601, -5.557, 5.567], [-11.014, -5.557, 5.567], [-11.164, -3.251, 5.92], [-6.576, -3.251, 5.92], [-7.805, 1.168, 5.92], [-3.218, 1.168, 5.92], [-9.935, -7.671, 5.92], [-8.857, -2.546, 7.037], [-4.27, -2.546, 7.037], [-5.499, 1.873, 7.037], [-12.216, -6.966, 7.037], [-13.444, -2.546, 7.037], [-7.681, -4.597, 7.468], [-8.91, -0.177, 7.468], [-4.323, -0.177, 7.468], [-16.856, -4.597, 7.468], [-12.269, -4.597, 7.468], [-11.193, -0.774, 7.722], [-6.605, -0.774, 7.722], [-2.018, -0.774, 7.722], [-14.551, -5.193, 7.722], [-9.964, -5.193, 7.722], [-11.18, -3.137, 8.917], [-6.592, -3.137, 8.917], [-7.821, 1.282, 8.917], [-3.234, 1.282, 8.917], [-9.951, -7.557, 8.917], [-8.888, -3.704, 9.205], [-10.117, 0.716, 9.205], [-5.53, 0.716, 9.205], [-0.942, 0.716, 9.205], [-13.475, -3.704, 9.205], [-8.964, -1.344, 9.494], [-4.377, -1.344, 9.494], [-5.606, 3.076, 9.494], [-12.322, -5.764, 9.494], [-7.735, -5.764, 9.494], [-11.261, -0.738, 10.756], [-6.676, -0.729, 10.754], [-2.087, -0.747, 10.739], [-14.626, -5.158, 10.764], [-10.035, -5.159, 10.732], [-10.063, -2.818, 10.967], [-5.49, -2.82, 10.991], [-6.712, 1.604, 10.997], [-2.115, 1.593, 10.951], [-14.662, -2.821, 10.99], [-12.379, -3.34, 11.325], [-7.786, -3.347, 11.329], [-9.019, 1.078, 11.334], [-4.434, 1.084, 11.333], [-11.142, -7.77, 11.331], [-9.066, -1.292, 12.498], [-4.487, -1.295, 12.502], [-5.712, 3.124, 12.536], [-12.445, -5.709, 12.487], [-7.83, -5.718, 12.503], [-11.434, -1.835, 12.948], [-6.812, -1.82, 12.899], [-8.072, 2.592, 12.93], [-3.488, 2.613, 12.976], [-10.183, -6.236, 12.878], [-10.186, -3.88, 13.119], [-5.55, -3.893, 13.166], [-6.807, 0.546, 13.187], [-2.239, 0.549, 13.104], [-14.738, -3.872, 13.176], [-12.49, -3.355, 14.492], [-7.886, -3.301, 14.367], [-9.119, 1.111, 14.498], [-4.507, 1.067, 14.46], [-11.28, -7.679, 14.358], [-12.407, -1.079, 14.414], [-7.845, -1.002, 14.486], [-3.249, -1.007, 14.388], [-4.484, 3.37, 14.5], [-11.203, -5.406, 14.425], [-10.108, -1.629, 14.839], [-5.545, -1.498, 14.864], [-6.845, 2.993, 14.849], [-13.447, -5.988, 14.883], [-8.942, -5.85, 14.822], [-7.72, 1.191, 16.803], [-3.553, 2.054, 16.901], [-11.233, -2.761, 16.898], [-7.368, -1.765, 16.746], [-3.064, -0.708, 16.567], [-15.313, -4.025, 16.192], [-10.817, -5.807, 16.688], [-6.275, -4.462, 16.293], [-9.568, -0.582, 17.024], [-5.43, 0.204, 16.902], [-12.991, -4.613, 17.007], [-8.9, -3.905, 16.782], [-4.61, -2.659, 16.987], [-5.832, 3.081, 17.092], [-12.38, -7.878, 16.76], [-13.704, -2.052, 17.012], [-10.477, 0.338, 19.092], [-6.099, 1.454, 19.046], [-13.911, -3.541, 19.051], [-9.552, -2.414, 18.97], [-5.457, -1.341, 18.99], [-1.149, -0.244, 19.027], [-13.077, -6.334, 18.946], [-8.932, -5.24, 18.987], [-7.881, -0.421, 18.963], [-3.606, 0.538, 18.949], [-11.344, -4.361, 18.963], [-7.115, -3.36, 18.816], [-8.698, 2.276, 18.937], [-15.593, -5.43, 18.995], [-10.589, -7.263, 18.826], [-12.152, -1.563, 18.968], [-8.571, 0.794, 21.109], [-4.291, 1.899, 21.109], [-12.083, -3.073, 21.109], [-7.803, -1.968, 21.109], [-3.523, -0.863, 21.109], [-16.363, -4.178, 21.109], [-11.315, -5.835, 21.109], [-7.035, -4.73, 21.109], [-10.327, -1.139, 21.109], [-6.047, -0.034, 21.109], [-13.839, -5.006, 21.109], [-9.559, -3.902, 21.109], [-5.279, -2.797, 21.109], [-6.815, 2.728, 21.109], [-13.071, -7.769, 21.109], [-14.607, -2.244, 21.109], [-10.711, 0.242, 23.206], [-6.431, 1.347, 23.206], [-14.223, -3.625, 23.206], [-9.943, -2.52, 23.206], [-5.663, -1.416, 23.206], [-1.383, -0.311, 23.206], [-13.455, -6.388, 23.206], [-9.175, -5.283, 23.206], [-8.187, -0.587, 23.206], [-3.907, 0.518, 23.206], [-11.699, -4.454, 23.206], [-7.419, -3.349, 23.206], [-8.955, 2.175, 23.206], [-15.98, -5.559, 23.206], [-10.931, -7.216, 23.206], [-12.467, -1.692, 23.206]]}, "structure_relaxed_by_DFT": {"cell_angstrom": [[-5.816, 4.42, 0.0], [-11.304, -8.839, 0.0], [0.0, 0.0, 28.706]], "elements": ["W", "W", "W", "W", "W", "B", "B", "B", "B", "B", "W", "W", "W", "W", "W", "W", "W", "W", "W", "W", "B", "B", "B", "B", "B", "W", "W", "W", "W", "W", "W", "W", "W", "W", "W", "B", "B", "B", "B", "B", "W", "W", "W", "W", "W", "W", "W", "W", "W", "W", "B", "B", "B", "B", "B", "W", "W", "W", "W", "W", "W", "W", "W", "W", "W", "B", "B", "B", "B", "B", "W", "W", "W", "W", "W", "W", "W", "W", "W", "W", "B", "B", "B", "B", "B", "W", "W", "W", "W", "W", "Pd", "Pd", "Pd", "Pd", "Pd", "Pd", "Pd", "Pd", "Cu", "Cu", "Cu", "Cu", "Cu", "Cu", "Cu", "Cu", "Pd", "Pd", "Pd", "Pd", "Pd", "Pd", "Pd", "Pd", "Cu", "Cu", "Cu", "Cu", "Cu", "Cu", "Cu", "Cu", "Pd", "Pd", "Pd", "Pd", "Pd", "Pd", "Pd", "Pd", "Cu", "Cu", "Cu", "Cu", "Cu", "Cu", "Cu", "Cu", "Pd", "Pd", "Pd", "Pd", "Pd", "Pd", "Pd", "Pd", "Cu", "Cu", "Cu", "Cu", "Cu", "Cu", "Cu", "Cu"], "positions_angstrom": [[-10.026, -0.586, 5.5], [-5.439, -0.586, 5.5], [-0.852, -0.586, 5.5], [-13.385, -5.006, 5.5], [-8.797, -5.006, 5.5], [-12.243, -1.138, 5.567], [-7.656, -1.138, 5.567], [-3.068, -1.138, 5.567], [-15.601, -5.557, 5.567], [-11.014, -5.557, 5.567], [-11.164, -3.251, 5.92], [-6.576, -3.251, 5.92], [-7.805, 1.168, 5.92], [-3.218, 1.168, 5.92], [-9.935, -7.671, 5.92], [-8.857, -2.546, 7.037], [-4.27, -2.546, 7.037], [-5.499, 1.873, 7.037], [-12.216, -6.966, 7.037], [-13.444, -2.546, 7.037], [-7.681, -4.597, 7.468], [-8.91, -0.177, 7.468], [-4.323, -0.177, 7.468], [-16.856, -4.597, 7.468], [-12.269, -4.597, 7.468], [-11.193, -0.774, 7.722], [-6.605, -0.774, 7.722], [-2.018, -0.774, 7.722], [-14.551, -5.193, 7.722], [-9.964, -5.193, 7.722], [-11.18, -3.137, 8.917], [-6.592, -3.137, 8.917], [-7.821, 1.282, 8.917], [-3.234, 1.282, 8.917], [-9.951, -7.557, 8.917], [-8.888, -3.704, 9.205], [-10.117, 0.716, 9.205], [-5.53, 0.716, 9.205], [-0.942, 0.716, 9.205], [-13.475, -3.704, 9.205], [-8.964, -1.344, 9.494], [-4.377, -1.344, 9.494], [-5.606, 3.076, 9.494], [-12.322, -5.764, 9.494], [-7.735, -5.764, 9.494], [-11.262, -0.728, 10.741], [-6.677, -0.718, 10.746], [-2.087, -0.731, 10.734], [-14.628, -5.145, 10.751], [-10.034, -5.147, 10.729], [-10.078, -2.814, 10.96], [-5.494, -2.82, 10.97], [-6.725, 1.607, 10.98], [-2.134, 1.604, 10.953], [-14.672, -2.818, 10.979], [-12.392, -3.325, 11.316], [-7.797, -3.324, 11.315], [-9.035, 1.094, 11.321], [-4.445, 1.101, 11.32], [-11.162, -7.743, 11.31], [-9.076, -1.288, 12.469], [-4.5, -1.29, 12.466], [-5.723, 3.13, 12.496], [-12.45, -5.7, 12.459], [-7.852, -5.711, 12.473], [-11.446, -1.816, 12.898], [-6.825, -1.803, 12.894], [-8.078, 2.61, 12.891], [-3.491, 2.624, 12.932], [-10.193, -6.217, 12.866], [-10.177, -3.862, 13.092], [-5.553, -3.883, 13.137], [-6.807, 0.554, 13.141], [-2.24, 0.562, 13.088], [-14.739, -3.864, 13.15], [-12.492, -3.316, 14.44], [-7.877, -3.306, 14.33], [-9.114, 1.117, 14.43], [-4.53, 1.1, 14.415], [-11.276, -7.681, 14.306], [-12.444, -1.037, 14.401], [-7.861, -1.014, 14.466], [-3.278, -0.999, 14.357], [-4.51, 3.4, 14.482], [-11.225, -5.401, 14.396], [-10.152, -1.615, 14.794], [-5.584, -1.49, 14.829], [-6.87, 3.0, 14.816], [-13.487, -5.994, 14.837], [-8.986, -5.85, 14.806], [-7.715, 1.216, 16.721], [-3.567, 2.042, 16.838], [-11.195, -2.785, 16.823], [-7.396, -1.781, 16.683], [-3.091, -0.694, 16.494], [-15.371, -4.045, 16.189], [-10.86, -5.795, 16.627], [-6.315, -4.515, 16.322], [-9.561, -0.552, 16.93], [-5.456, 0.208, 16.818], [-13.016, -4.576, 16.901], [-8.894, -3.935, 16.72], [-4.614, -2.681, 16.873], [-5.84, 3.078, 17.027], [-12.385, -7.887, 16.687], [-13.686, -2.1, 16.921], [-10.543, 0.314, 18.97], [-6.127, 1.443, 18.939], [-13.972, -3.558, 18.936], [-9.562, -2.418, 18.861], [-5.496, -1.367, 18.859], [-1.215, -0.268, 18.914], [-13.09, -6.333, 18.827], [-8.985, -5.282, 18.865], [-7.916, -0.423, 18.864], [-3.658, 0.53, 18.861], [-11.385, -4.358, 18.874], [-7.175, -3.387, 18.746], [-8.755, 2.242, 18.832], [-15.633, -5.45, 18.909], [-10.647, -7.3, 18.731], [-12.193, -1.6, 18.866], [-8.545, 0.794, 20.984], [-4.265, 1.899, 20.984], [-12.057, -3.073, 20.984], [-7.777, -1.968, 20.984], [-3.497, -0.863, 20.984], [-16.337, -4.178, 20.984], [-11.289, -5.835, 20.984], [-7.009, -4.73, 20.984], [-10.301, -1.14, 20.984], [-6.021, -0.035, 20.984], [-13.813, -5.007, 20.984], [-9.533, -3.902, 20.984], [-5.253, -2.797, 20.984], [-6.789, 2.728, 20.984], [-13.045, -7.769, 20.984], [-14.581, -2.244, 20.984], [-10.685, 0.242, 23.082], [-6.405, 1.346, 23.082], [-14.197, -3.626, 23.082], [-9.917, -2.521, 23.082], [-5.637, -1.416, 23.082], [-1.357, -0.311, 23.082], [-13.429, -6.388, 23.082], [-9.149, -5.283, 23.082], [-8.161, -0.587, 23.082], [-3.881, 0.518, 23.082], [-11.673, -4.454, 23.082], [-7.393, -3.349, 23.082], [-8.929, 2.175, 23.082], [-15.953, -5.559, 23.082], [-10.905, -7.216, 23.082], [-12.441, -1.692, 23.082]]}, "work_of_adhesion_is_capped": "The calculated work to part is larger than the metal's own work of cohesion, so the work of adhesion is the latter. The work to part is the interface's, and a margin of under about 0.1 J/m² doesn't settle which would break first.", "run_times": ["search of a film's placings with PET-MAD (154 atoms): 103 s on 16 vCPUs (AMD EPYC).", "r²SCAN+rVV10 relaxation of a slab, 5 runs (64 to 154 atoms): 107 to 1,082 s each on 16 vCPUs (Intel Xeon)."]}